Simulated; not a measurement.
{"formula": "Zn(N3)2", "space_group": "C2", "property": "second-order optical susceptibility", "method": {"name": "r²SCAN perturbation theory to third order, for the electrons at low frequency with the ions held", "program": "The DFT code, with our own scripts for the figures over directions", "known_error": "In our tests on 17 crystals with gaps over 1.5 eV in r²SCAN, a main entry was typically 15% from the one measured with infrared light and at worst 3 times it, in NaNO₂, and small entries were far rougher."}, "notes": ["The response has local fields but no excitons, and keeps r²SCAN's own gap, which is about 4.0 eV on its k-mesh, though a mesh can miss the band edges.", "d is half of χ⁽²⁾, in Voigt's notation with x along a, y along b and z normal to both. Symmetry, and Kleinman's at low frequency, gives the entries that aren't listed, and all change sign in the inverted crystal.", "A powder's d is Kurtz and Perry's root mean square over orientations, which ignores phase matching. The largest d is a size, without its sign.", "Miller's ratio is the powder's d over the cube of the mean linear susceptibility.", "The remaining notes are on the crystal's structure and ground state.", "r²SCAN makes azides too stable beside N₂. So an azide can seem stable though the real one would release energy by giving off N₂.", "The gap in r²SCAN is typically 20 to 30% too narrow, by our tests."], "structure": {"cell": {"a": 10.97, "b": 5.635, "c": 7.185, "beta": 117.37}, "sites": [["Zn", "4c", 0.1412, 0, 0.931], ["N", "2a", 0, 0.4399, 0], ["N", "2a", 0, 0.641, 0], ["N", "2a", 0, 0.8579, 0], ["N", "2b", 0, 0.1806, 0.5], ["N", "4c", 0.0848, 0.1899, 0.6738], ["N", "4c", 0.1555, 0.6727, 0.4965], ["N", "4c", 0.1875, 0.6871, 0.6706], ["N", "4c", 0.2191, 0.7072, 0.856]], "relaxed_in": "r²SCAN", "starting_structure": "a calculated one from the Materials Cloud three-dimensional crystals database, as copied in the data set Massive Atomic Diversity"}, "values": {"powder_d_pm_per_V": 0.86, "largest_d_with_pump_and_harmonic_polarised_alike_pm_per_V": 1.45, "light_polarised_for_that_d": "along b", "d_pm_per_V": {"d22": 1.45, "d16": -1.15, "d23": 0.11, "d14": -0.03}, "refractive_indices_for_light_polarised": {"at θ = 88° from z and φ = 0° from x": 1.514, "along b": 1.668, "at θ = 2° from z and φ = 180° from x": 1.923}, "miller_ratio_pm_per_V": 0.12}, "ground_state": {"method": "r²SCAN", "program": "dft", "energy_above_hull_meV_per_atom": 415, "magnetic_order": "none"}, "run_times": {"this_property": ["r²SCAN DFPT Raman tensors and χ⁽²⁾ with their ground state (14 atoms, 3×3×3 k-mesh, 48-point k-mesh for the density and further k-points of its own for the field's response): 52 s on 16 vCPUs (AMD EPYC)."]}}